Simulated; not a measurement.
{"formula": "Au2Al2Sn", "space_group": "P6_3/mmc", "property": "Mössbauer parameters", "of": {"nucleus": "119Sn"}, "method": {"name": "r²SCAN", "program": "dft", "known_error": "In our tests its isomer shifts missed 27 measured ones by 0.12 mm/s on average, and its splittings were typically a quarter off, and too large for tin(II)."}, "notes": ["The parameters are for atoms at rest. Velocities are for the γ ray of 23.87 keV. The splitting has the sign of eQVzz, for the excited level's tabulated quadrupole moment Q of −132 mb (Stone, IAEA, INDC(NDS)-0833, 2021).", "The isomer shift is against CaSnO₃ or SnO₂, from the density at the nucleus by a straight line that is fitted to the measured shifts of 27 sites. How well it ranks similar crystals hasn't been tested.", "Spin–orbit coupling is left out, which can move the gradients at and beside Au and Sn. In our tests it moved some heavy elements' by next to nothing, and Bi's in Bi₂Se₃ by over half."], "structure": {"cell": {"a": 4.252, "c": 12.71}, "sites": [["Au", "4f", "1/3", "2/3", 0.1334], ["Al", "4f", "1/3", "2/3", 0.5665], ["Sn", "2b", 0, 0, 0.25]], "relaxed_in": "r²SCAN", "starting_structure": "a calculated one, made by putting other elements into a structure from the Materials Project or the Crystallography Open Database and relaxing it with the learned potential PET-OMat"}, "values": {"sites": {"Sn": {"isomer_shift_mm_per_s": 1.99, "quadrupole_splitting_mm_per_s": -0.72, "Vzz_1e21_V_per_m2": 8.7, "asymmetry": 0, "Vzz_axis": "along c"}}}, "ground_state": {"method": "r²SCAN", "program": "dft", "energy_above_hull_meV_per_atom": 9, "magnetic_order": "none"}, "notes_on_the_results": {"notes": ["By Löwdin's projections, Sn's valence shell holds 1.54 s and 2.82 p electrons, of which the p orbital along the axis of Vzz holds 0.84 electrons, and the two across it 0.99 each on average. These counts move charge from anions to cations, so they compare only between sites with like neighbours, and to about 0.03 electron. In our tests an imbalance of under 0.2 electron followed the gradient poorly. In a few test crystals an s electron was worth about +3.6 mm/s of shift, and a p electron −0.4."]}, "run_times": {"this_property": ["r²SCAN single point with electric field gradients (10 atoms, 2,527 k-points): 13 s on 16 vCPUs (AMD EPYC).", "r²SCAN single point with electric field gradients (10 atoms, 1,125 k-points): 18 s on 4 vCPUs (AMD EPYC).", "r²SCAN single point (10 atoms, 576 k-points): 16 s on 4 vCPUs (AMD EPYC).", "Together these used 5.7 vCPU-minutes."]}}